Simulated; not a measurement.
{"formula": "TlBeCrS3", "space_group": "Cmcm", "property": "refractive index and optical absorption", "method": {"name": "r²SCAN by independent particles, moved to HSE06's gap, without excitons, local fields, phonons or spin–orbit coupling", "program": "dft", "known_error": "We have no test on magnets, and in our tests on 54 other crystals with direct gaps over 1.2 eV, it missed the refractive index measured below the gap by 3% on average."}, "notes": ["In a magnet one shift for all transitions is crude, and those within an ion's own shell, which colour many such crystals, are missing. If p, d or f levels of Tl form a band edge, spin–orbit coupling mixes them, which can brighten a weak or forbidden transition, though not one that parity forbids.", "HSE06 can open a false gap in a magnetic chalcogenide, pnictide or intermetallic compound of V, Cr, Fe, Co or Ni that is really a metal, or make a real gap far too wide: in one of our tests three times the measured one.", "The onsets share the error of HSE06's gap. In our tests on 44 magnetic insulators of 3d metals, HSE06 missed the measured gap, mostly an edge of absorption, by 0.7 eV on average, and was usually too wide.", "The remaining notes are on the crystal's structure and ground state.", "r²SCAN can choose the wrong magnetic order, or give one to a crystal that really has none."], "caution": "Some of these results are doubtful; see the notes after them.", "values": {"refractive_index_at_long_wavelengths": 2.76, "electronic_permittivity": 7.61, "refractive_index_at_589_nm": 3.2, "refractive_index_at_589_nm_by_polarisation": {"along a": 3.26, "along b": 3.06, "along c": 3.28}, "birefringence_at_long_wavelengths": 0.089, "birefringence_at_589_nm": 0.222, "abbe_number": null, "onset_of_direct_absorption_at_1_per_μm_eV": 2.18, "onset_above_band_gap_eV": 0.46, "onset_of_direct_absorption_at_10_per_μm_eV": 2.45, "direct_absorption_at_589_nm_per_μm": 0.61, "efficiency_of_an_ideal_solar_cell_0.5_μm_thick_by_direct_absorption_percent": 16.7}, "structure": {"cell": {"a": 3.542, "b": 14.252, "c": 9.364}, "sites": [["Tl", "4c", 0, 0.2567, 0.25], ["Be", "4c", 0, 0.536, 0.25], ["Cr", "4a", 0, 0, 0], ["S", "4c", 0, 0.9484, 0.25], ["S", "8f", 0, 0.3903, 0.5589]], "relaxed_in": "r²SCAN", "starting_structure": "a calculated one from the Open Quantum Materials Database"}, "ground_state": {"method": "r²SCAN", "program": "dft", "energy_above_hull_meV_per_atom": 41, "magnetic_order": "antiferromagnetic"}, "notes_on_the_results": {"notes": ["Every transition is moved up by 0.57 eV, which makes the least direct gap 1.83 eV, as in HSE06. The band gap in HSE06 is 1.72 eV, and without phonons nothing is absorbed between the two.", "The transition across r²SCAN's least direct gap is weak: its Kane energy 2|p|²/m is 0.09 eV, as a mean over polarisations (0.00 along a, 0.11 along b and 0.16 along c). That is summed over the 2 transitions within about 0.03 eV of the lowest. The first transition at that point whose mean Kane energy is 1 eV or more lies 0.62 eV higher.", "Direct absorption that is under 1 per μm, but can still matter in a thick piece, begins at the least direct gap of 1.83 eV.", "The polarisations' onsets lie close together: their spread, from where one reaches 1 per μm to where all do, is 0.07 eV.", "Up to 9 eV, the mean ε₂, smoothed by 0.1 eV, has peaks of 5.7 at 2.7 eV and 9.3 at 5.1 eV.", "Light of 589 nm lies above the direct gap, so the index there is the real part of a complex one, which we haven't tested and which can change fast with the wavelength. The mean index rises by 0.4902 from 656 to 486 nm, for an Abbe number of 4.5, which doesn't count, since the crystal absorbs at or near those wavelengths.", "Sunlight (AM1.5G) offers 21.9 mA/cm² above the band gap of 1.72 eV, of which a film 500 nm thick on a mirror, with no reflection at its front, absorbs 12.9 by direct transitions. With only the radiative loss of a perfect absorber with that gap, a film's efficiency would be 16.7%.", "The remaining notes are on the crystal's structure and ground state.", "Without a U, the gap in r²SCAN of a compound with moments on an open d shell can be several times too narrow."]}, "run_times": {"this_property": ["HSE06 single point with band energies (24 atoms, 24 k-points, bands at 4 k-points, spin-polarised): 62 s on 16 vCPUs (Intel Xeon).", "r²SCAN single point with independent-particle optics (24 atoms, 96 k-points, 206 bands, k·p interpolation between the k-points, spin-polarised): 2.6 min on 16 vCPUs (Intel Xeon).", "r²SCAN single point with independent-particle optics (24 atoms, 96 k-points, 1 k-point for the optics, 54 empty bands, spin-polarised): 66 s on 16 vCPUs (Intel Xeon).", "Together these used 76 vCPU-minutes."]}}